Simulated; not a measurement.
{"formula": "Sc6Co5Pd", "space_group": "Cmmm", "property": "plasma frequency and Fermi velocity", "method": {"name": "r²SCAN", "program": "The DFT code and BoltzTraP2 26.3.1", "known_error": "In our tests on 28 metals, its plasma frequencies missed the measured ones by 13% in the median and were mostly too high, most of all in the magnets Fe and FeSn, at 1.7 and 2.6 times the measured."}, "notes": ["BoltzTraP2 interpolated the bands from 1222 irreducible k-points. The sums over the Fermi surface are at 300 K, without spin–orbit coupling. The plasma frequency is Drude's, unscreened. All electrons are taken to have one mean free path λ, which isn't calculated. Correlations that make electrons heavier are left out.", "These are the figures of the magnetic order that is given, and can change much with that order.", "The remaining notes are on the crystal's structure and ground state.", "r²SCAN puts the magnetic metals Cr, Fe and Co too low in energy beside many of their compounds, so one that has been made can seem unstable, most of all where that element is among its competing phases.", "r²SCAN can give a metal moments that are too large, or that the real one lacks, and can choose the wrong order."], "values": {"plasma_frequency_eV": 4.37, "rms_fermi_velocity_1e5_m_per_s": 5.69, "resistivity_times_mean_free_path_1e-16_ohm_m2": 15.4, "lowest_plasma_frequency_eV": 4.28, "highest_plasma_frequency_eV": 4.47, "resistivity_times_mean_free_path_along_best_axis_1e-16_ohm_m2": 14.7, "resistivity_times_mean_free_path_along_worst_axis_1e-16_ohm_m2": 16.3, "spin_polarisation_of_current_percent": 62}, "structure": {"cell": {"a": 4.489, "b": 13.458, "c": 6.349}, "sites": [["Sc", "4k", 0, 0, 0.2413], ["Sc", "8n", 0, 0.3295, 0.2464], ["Co", "2b", 0.5, 0, 0], ["Co", "4i", 0, 0.1655, 0], ["Co", "4j", 0, 0.1665, 0.5], ["Pd", "2c", 0.5, 0, 0.5]], "relaxed_in": "r²SCAN", "starting_structure": "a calculated one from the Alexandria database"}, "ground_state": {"method": "r²SCAN", "program": "dft", "energy_above_hull_meV_per_atom": 8, "magnetic_order": "ferromagnetic"}, "notes_on_the_results": {"notes": ["The plasma frequency is 4.47 eV along c, 4.37 along a and 4.28 along b, with a root mean square of 4.37.", "The resistivity times λ is 14.7 × 10⁻¹⁶ Ω m² along c, 15.2 along a and 16.3 along b, with a harmonic mean of 15.4.", "The mean plasma frequency is 3.94 eV for the majority spin and 1.91 eV for the minority spin, which add in squares. In these sums the two spins have 0.24 and 0.12 states per eV and atom, with root-mean-square velocities of 6.25 and 4.34 × 10⁵ m/s. With one relaxation time, the current's spin polarisation is 62%, in favour of the majority spin."]}, "run_times": {"this_property": ["r²SCAN single point with band energies, 9 runs (12 atoms, 480 k-points, spin-polarised): from 23 s (bands at 83 k-points) to 51 s (bands at 320 k-points) on 16 vCPUs (AMD EPYC), summing to 5.7 min.", "BoltzTraP2, band interpolation and Boltzmann transport, 4 runs (12 atoms, 12 bands): from 9 s (83 irreducible k-points) to 14 s (1,222 irreducible k-points) on 4 vCPUs (Intel Xeon), summing to 41 s.", "Together these used 94 vCPU-minutes."]}}